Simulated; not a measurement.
{"formula": "C12H14MoO3Si", "space_group": "P-1", "property": "refractive index and optical absorption", "method": {"name": "r²SCAN+rVV10 by independent particles, moved to HSE06's gap, without excitons, local fields, phonons or spin–orbit coupling", "program": "dft", "known_error": "In our tests on three crystals of molecules or rare-gas atoms the refractive index was 6 to 9% too high, partly because their relaxed cells are denser than the measured ones."}, "notes": ["The onsets rest on HSE06's gap, which is too narrow in such crystals, and leave out excitons, which lower a real edge and so take back much of that error, or reverse it. In our two tests, that gap lay 0.3 and 0.4 eV above the measured edge of absorption.", "Coordinates of k are in the reciprocal axes of the conventional cell.", "The remaining notes are on the crystal's structure and ground state.", "In a crystal of molecules, the gap in r²SCAN+rVV10 was typically 35 to 45% narrower than by G₀W₀ in our tests."], "structure": {"cell": {"a": 6.272, "b": 6.747, "c": 16.049, "alpha": 83.94, "beta": 78.85, "gamma": 77.02}, "sites": [["Mo", "2i", 0.2511, 0.037, 0.3309], ["H", "2i", 0.048, 0.4289, 0.8585], ["H", "2i", 0.1018, 0.0914, 0.0326], ["H", "2i", 0.1236, 0.9488, 0.8878], ["H", "2i", 0.1463, 0.0884, 0.7257], ["H", "2i", 0.0851, 0.6042, 0.0348], ["H", "2i", 0.079, 0.1677, 0.1364], ["H", "2i", 0.1779, 0.1082, 0.5692], ["H", "2i", 0.1565, 0.7529, 0.4979], ["H", "2i", 0.2275, 0.439, 0.1083], ["H", "2i", 0.3841, 0.3839, 0.9087], ["H", "2i", 0.4009, 0.1192, 0.904], ["H", "2i", 0.4448, 0.361, 0.7494], ["H", "2i", 0.4696, 0.2118, 0.9921], ["H", "2i", 0.477, 0.374, 0.5936], ["Si", "2i", 0.2233, 0.7957, 0.1291], ["C", "2i", 0.0185, 0.1639, 0.6082], ["C", "2i", 0.0012, 0.8464, 0.3019], ["C", "2i", 0.0236, 0.2865, 0.3288], ["C", "2i", 0.0541, 0.0493, 0.1001], ["C", "2i", 0.1104, 0.5832, 0.1009], ["C", "2i", 0.1693, 0.7579, 0.4295], ["C", "2i", 0.2061, 0.776, 0.2487], ["C", "2i", 0.3896, 0.1565, 0.4064], ["C", "2i", 0.3777, 0.6865, 0.3776], ["C", "2i", 0.3947, 0.6949, 0.2889], ["C", "2i", 0.431, 0.1724, 0.2395], ["C", "2i", 0.48, 0.2319, 0.923], ["O", "2i", 0.1202, 0.5716, 0.6735], ["O", "2i", 0.4756, 0.2253, 0.4511], ["O", "2i", 0.4642, 0.7434, 0.8147]], "relaxed_in": "r²SCAN+rVV10", "starting_structure": "a measured one from the Crystallography Open Database"}, "values": {"refractive_index_at_long_wavelengths": 1.88, "electronic_permittivity": 3.53, "refractive_index_at_589_nm": 1.96, "refractive_index_at_589_nm_by_polarisation": {"at 45° from c": 1.9, "at 46° from a": 1.92, "at 16° from b": 2.05}, "birefringence_at_long_wavelengths": 0.096, "birefringence_at_589_nm": 0.154, "abbe_number": 14, "onset_of_direct_absorption_at_1_per_μm_eV": 3.76, "onset_above_band_gap_eV": 0.03, "onset_of_direct_absorption_at_10_per_μm_eV": 3.82, "direct_absorption_at_589_nm_per_μm": 0, "efficiency_of_an_ideal_solar_cell_0.5_μm_thick_by_direct_absorption_percent": 0.4}, "ground_state": {"method": "r²SCAN+rVV10", "program": "dft", "energy_above_hull_meV_per_atom": 300, "magnetic_order": "none"}, "notes_on_the_results": {"notes": ["Every transition is moved up by 0.70 eV, which makes the least direct gap 3.76 eV, as in HSE06. The band gap in HSE06 is 3.73 eV, and without phonons nothing is absorbed between the two.", "The transition across r²SCAN+rVV10's least direct gap, at the zone-boundary point k = (0.5, 0, 0), is weak: its Kane energy 2|p|²/m is 0.22 eV, as a mean over polarisations. That is summed over the 2 transitions within about 0.03 eV of the lowest. The first transition at that point whose mean Kane energy is 1 eV or more lies 0.42 eV higher. But absorption is strong just above that gap, so the transition across the least direct gap doesn't describe the edge.", "Some polarisation reaches 1 per μm at 3.76 eV, and at 3.86 eV all of them do, a spread of 0.11 eV. The first polarisation lies at 10° from b and the last at 48° from c, 82° apart.", "Up to 11 eV, the mean ε₂, smoothed by 0.1 eV, has 7 peaks, of which the lowest in energy and the most prominent are 5.4 at 4.0 eV, 4.8 at 4.9 eV, 4.4 at 5.6 eV and 4.8 at 6.8 eV.", "The remaining notes are on the crystal's structure and ground state.", "Its volume ends 9% smaller than in the measured structure from which it began. The calculation leaves out thermal and zero-point expansion."]}, "run_times": {"this_property": ["HSE06 single point with band energies (62 atoms, 9 k-points, bands at 7 k-points): 23 s on 16 vCPUs (AMD EPYC).", "r²SCAN+rVV10 single point with independent-particle optics (62 atoms, 32 k-points, 16-point k-mesh for the optics, 262 bands, k·p interpolation between the k-points): 38 s on 16 vCPUs (AMD EPYC).", "r²SCAN+rVV10 single point with independent-particle optics (62 atoms, 32 k-points, 1 k-point for the optics, 98 empty bands): 29 s on 16 vCPUs (AMD EPYC).", "Together these used 24 vCPU-minutes."]}}